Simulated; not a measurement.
{"formula": "Tb", "space_group": "Im-3m", "property": "plasma frequency and Fermi velocity", "method": {"name": "r²SCAN", "program": "Our DFT code and BoltzTraP2 26.3.1", "known_error": "In our tests on 28 metals, its plasma frequencies missed the measured ones by 13% in the median and were mostly too high, most of all in the magnets Fe and FeSn, at 1.7 and 2.6 times the measured."}, "notes": ["BoltzTraP2 interpolated the bands from 220 irreducible k-points. The sums over the Fermi surface are at 300 K, without spin–orbit coupling. The plasma frequency is Drude's, unscreened. All electrons are taken to have one mean free path λ, which isn't calculated. Correlations that make electrons heavier are left out.", "The remaining notes are on the crystal's structure and ground state.", "Tb is calculated as trivalent, with its 4f electrons held in the core, so their moment and levels are left out. Its PAW file is pslibrary's, regenerated with an added f projector that was set by agreement with VASP."], "caution": "The crystal's structure or ground state is in some doubt; see the notes after the results.", "structure": {"cell": {"a": 4.019}, "sites": [["Tb", "2a", 0, 0, 0]], "relaxed_in": "r²SCAN", "starting_structure": "a calculated one from the Materials Project"}, "values": {"plasma_frequency_eV": 4.82, "rms_fermi_velocity_1e5_m_per_s": 3.66, "resistivity_times_mean_free_path_1e-16_ohm_m2": 8.51}, "ground_state": {"method": "r²SCAN", "program": "our DFT code", "energy_above_hull_meV_per_atom": 123, "magnetic_order_without_4f_moments": "none"}, "notes_on_the_results": {"notes": ["On their own k-mesh, these sums have 2.15 states per eV and atom at the Fermi level.", "The remaining notes are on the crystal's structure and ground state.", "The crystal lies 123 meV per atom above another structure of this formula, one from the Materials Project in space group P6_3/mmc."]}, "run_times": {"this_property": ["Our DFT code, r²SCAN single point with band energies, 3 runs (1 atom, 11×11×11 k-mesh): from 4 s (bands at 84 k-points) to 9 s (bands at 320 k-points) on 4 vCPUs (Intel Xeon), summing to 20 s.", "BoltzTraP2, band interpolation and Boltzmann transport, 2 runs (1 atom, 3 bands): 8 s (84 irreducible k-points) and 8 s (220 irreducible k-points) on 4 vCPUs (AMD EPYC).", "Together these used 2.4 vCPU-minutes."]}}